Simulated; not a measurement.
{"formula": "Ti4GeSbN2", "space_group": "P-6m2", "property": "Mössbauer parameters", "of": {"nucleus": "121Sb"}, "method": {"name": "r²SCAN", "program": "dft", "known_error": "In our tests its isomer shifts missed 16 measured ones by 0.5 mm/s on average, and its quadrupole couplings missed 83 measured ones of various elements, three of them Sb's, by 10% in the median."}, "notes": ["The parameters are for atoms at rest. Velocities are for the γ ray of 37.13 keV. The coupling is eQVzz, for the ground level's tabulated quadrupole moment Q of −543 mb (Stone, IAEA, INDC(NDS)-0833, 2021).", "The isomer shift is against InSb, from the density at the nucleus by a straight line that is fitted to the measured shifts of 16 sites. In our tests that line put InSb itself at +0.47 mm/s, and not at zero. How well it ranks similar crystals hasn't been tested.", "Spin–orbit coupling is left out, which can move the gradients at and beside Sb. In our tests it moved some heavy elements' by next to nothing, and Bi's in Bi₂Se₃ by over half."], "values": {"sites": {"Sb": {"isomer_shift_mm_per_s": 0.19, "quadrupole_coupling_mm_per_s": 9.36, "Vzz_1e21_V_per_m2": -21.3, "asymmetry": 0, "Vzz_axis": "along c"}}}, "structure": {"cell": {"a": 3.164, "c": 12.64}, "sites": [["Ti", "2g", 0, 0, 0.3266], ["Ti", "2h", "1/3", "2/3", 0.1598], ["Ge", "1a", 0, 0, 0], ["Sb", "1d", "1/3", "2/3", 0.5], ["N", "2i", "2/3", "1/3", 0.2438]], "relaxed_in": "r²SCAN", "starting_structure": "a calculated one from the Open Quantum Materials Database"}, "ground_state": {"method": "r²SCAN", "program": "dft", "energy_above_hull_meV_per_atom": 114, "magnetic_order": "none"}, "notes_on_the_results": {"notes": ["By Löwdin's projections, Sb's valence shell holds 1.61 s and 3.63 p electrons, of which the p orbital along the axis of Vzz holds 1.39 electrons, and the two across it 1.12 each on average. These counts move charge from anions to cations, so they compare only between sites with like neighbours, and to about 0.03 electron. In our tests such counts followed large changes of a gradient, but not always those of about 10%. In a few test crystals an s electron was worth about −19 mm/s of shift, and a p electron +1."]}, "run_times": {"this_property": ["r²SCAN single point with electric field gradients (8 atoms, 4,732 k-points): 17 s on 16 vCPUs (AMD EPYC).", "r²SCAN single point with electric field gradients (8 atoms, 2,000 k-points): 28 s on 4 vCPUs (AMD EPYC).", "r²SCAN single point (8 atoms, 1,024 k-points): 28 s on 4 vCPUs (AMD EPYC).", "Together these used 8.3 vCPU-minutes."]}}